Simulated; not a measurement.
{"what": "Modifying a surface, as before an etch: added HF, on hydroxylated monoclinic ZrO₂(-111), with 4.5 bridging OH per nm²", "coverage": "6 HF molecules in the cell, which is 4.5 per nm², or 2 for each (1×1) cell of the unreconstructed face", "series": "The coverage changes, through 1, 2, 4, 6 and 8 in the cell.", "method": "Plane-wave PAW DFT in our DFT code, with a smooth cutoff centred on 570 eV, a Γ-centred 2×2 mesh, a dipole correction, and Gaussian smearing of 0.02 eV, extrapolated to zero. Slabs and gases were relaxed in r²SCAN+rVV10. RPBE, rev-vdW-DF2 and HSE06 are single points on the r²SCAN+rVV10 structures and lattice, and of those only rev-vdW-DF2 has dispersion. The cell keeps the untreated lattice, so a modified layer can be strained. Energies have no zero-point, thermal or spin–orbit terms, and none is a barrier. Each slab's energy had a search for lower electronic states, spin-polarised ones included (a lighter one in HSE06). Each gas is the lowest of a few shapes, in each functional's own lowest spin, which needn't be the measured ground state.", "starting_surface": "Zr₃₆H₁₂O₇₈, over 133.1 Å². The slab was cut from the bulk crystal, with 3 trilayers, of which the lowest is held. Water was split on it, at places that were sought with the learned potential PET-MAD and ranked in r²SCAN+rVV10. Its back has the same ending, which is held too. Every OH bridges two Zr, whereas half of those on the like face of HfO₂ are terminal, so the two differ in their sites as well as their cation.", "search": "Basin hopping with short anneals, on the learned potentials PET-MAD-XS and PET-MAD-S (1.6), which have no spin, tried 14,941 structures, with the added atoms on the surface, in its bonds and beneath it. From the lowest, 200 more were tried on another learned potential. The lowest structures on like materials, at a neighbouring coverage (after a further search) and with other added elements were also tried here, first on a learned potential. The structure shown was missed by this coverage's own search, and made from the lowest on a material with other elements of the same groups. The surface's own atoms could move, but none was added or lost. A structure didn't count if a molecule had come off (but for a hydride that hydrogen bonds hold), if two like added atoms had bonded, if one lay among the held atoms, or if it stood over 6 Å above the starting top. DFT calculated 19 of them and relaxed 6, with PET-MAD-S choosing the optimiser's steps. The lowest in this cell needn't be the real surface's form, nor one that it can reach.", "known_errors": "This surface's values haven't been checked against measurements. On elemental metals, r²SCAN+rVV10 overbound 14 measured adatoms by a mean 12% of their bonds (0.41 eV), and RPBE erred by 5%. Against nine measured enthalpies of reactions among main-group gases, the bare electronic energies were off by a mean 2% (0.16 eV) in r²SCAN+rVV10, 8% in RPBE, 5% in rev-vdW-DF2 and 2% in HSE06. Against four of tungsten's fluorides, which also lack spin–orbit coupling, r²SCAN+rVV10 overbound by a mean 7% (0.9 eV). Removal energies haven't been checked against measurements, and aren't etch rates. They can jump by several eV between coverages, with how well the hole heals. Of about 1,600 whose remaining atoms another calculation also reached, a fifth were over 10% lower with the rest in its lowest known form. RPBE's removal energies can be far below the others'. In one test each on Si, TiN and HfO₂, relaxing the slabs in RPBE at its own volume raised them by 1, 5 and 19% (up to 0.65 eV), which closed under a fifth of that difference. A second search, twice as hard and from another seed, ended over 0.05 eV a cell above or below the first in 3 of 78 plain overlayers, and in 33 of 76 rebuilt layers. Those 33 differed by a median 3% of the mean reaction energy (0.04 eV), and four by over 10%. On the same structures and one k-point, VASP differed from our DFT code by a mean 0.7% in both 173 reaction energies (0.01 eV) and 100 removal energies (0.03 eV). Lower structures can still have been missed. A rebuilt layer's shift of levels depends on the structure that its search ended in, which all the methods share. In 76 such layers a second search moved it by a mean 22% (0.24 eV) in r²SCAN+rVV10, and by up to 2 eV, with a change of sign. It moved 78 plain overlayers' shifts by a mean 4%, and seven of those by 0.05 to 0.5 eV.", "lowest_structure_in_r²SCAN+rVV10": "Back bonds broken in the cell: 9 (9 of them to the starting surface's bridging OH, NHₓ or F). Added atoms that lie beneath a neighbour, other than H on N, O or a halogen: 0. Still whole: 0 of the 6 HF. New bonds among the surface's own atoms: 3 Zr–O. Formed, and still on the surface: 6 H₂O (6 bonded to an atom of the surface).", "reaction_energies_eV (negative is downhill)": [{"reaction": "HF(g) → HF(surface, split or whole)", "mean_from_the_starting_surface": {"r²SCAN+rVV10": -1.81, "RPBE": -1.27, "rev-vdW-DF2": -1.63, "HSE06": -1.58}, "methods_on_its_sign": "they agree", "mean_from_4_to_6_in_the_cell": {"r²SCAN+rVV10": -1.78, "RPBE": -1.32, "rev-vdW-DF2": -1.62, "HSE06": -1.48}}], "taking_off_an_atom": {"about": "The energy to take one atom of the surface into the gas, alone or with ligands from within 5 Å. PET-MAD-S ranked up to 12 unlike atoms that have enough within that reach, mostly with only their own and the nearest others, and DFT relaxed what the easiest of those left behind. That had no further search, so each value is an upper bound on its reaction's energy in this cell. A lone atom was taken from a modified site. Bonds and moves are net changes, since a like atom can drop into the hole. Only these products were tried.", "from_this_surface": [{"leaves_as": "ZrF₄(g)", "its_unpaired_electrons_in_r²SCAN+rVV10": 0, "energy_eV": {"r²SCAN+rVV10": 7.99, "RPBE": 4.48, "rev-vdW-DF2": 6.97, "HSE06": 6.5}, "methods_on_the_sign": "they agree", "bonds_cut": {"Zr–F": 5, "Zr–O": 6}, "its_ligands": "It had 1 of its 4 ligands, and took 3 from other atoms.", "atoms_tried": 3, "largest_move_of_the_rest_Å": 2.8, "with_the_rest_in_its_lowest_known_form": {"about": "Another calculation reached a lower structure of the remaining atoms, by taking ZrF₄ off the surface with added HF (6 in the cell), in another structure of that surface. Getting there from this one may take several hops, which weren't calculated.", "energy_eV": {"r²SCAN+rVV10": 6.96, "RPBE": 3.68, "rev-vdW-DF2": 6.08, "HSE06": 5.48}}}, {"leaves_as": "H₂O(g)", "its_unpaired_electrons_in_r²SCAN+rVV10": 0, "energy_eV": {"r²SCAN+rVV10": 1.35, "RPBE": 0.67, "rev-vdW-DF2": 1.2, "HSE06": 1.02}, "methods_on_the_sign": "they agree", "bonds_cut": {"Zr–O": 1}, "its_ligands": "It had 2 of its 2 ligands already.", "atoms_tried": 7, "largest_move_of_the_rest_Å": 0.12}]}, "the_modified_layer": {"about": "All in r²SCAN+rVV10, as means over each group. For the surface's own atoms, two numbers are the values before and after the modification. Bonds are judged by distance. A back bond joins two of the starting surface's atoms, other than H and terminal groups, and counts as broken once it's 25% longer or another atom has gone into it. ICOHP (more negative for a stronger covalent bond, and not a bond energy) and the bond order ICOBI come from our DFT code's own, still provisional projection, and compare only between bonds of the same elements. Bader's charges are left out where their basins are in doubt. Löwdin's depend on the projection, and show only trends.", "added_atoms": [{"atoms": "3 F, bonded to 1 Zr", "height_over_those_Å": 2.02, "Bader_charge_e": -0.79, "Löwdin_charge_e": -0.53, "F–Zr": {"length_Å": 2.106, "ICOHP_eV": -4.06, "ICOBI": 0.45}}, {"atoms": "3 F, bonded to 2 Zr", "height_over_those_Å": 1.28, "Bader_charge_e": -0.78, "Löwdin_charge_e": -0.49, "F–Zr": {"length_Å": 2.163, "range_Å": [2.13, 2.2], "ICOHP_eV": -3.45, "ICOBI": 0.37}}, {"atoms": "6 H, bonded to 1 O", "height_over_those_Å": 0.16, "Bader_charge_e": 0.63, "Löwdin_charge_e": 0.43, "H–O": {"length_Å": 0.976, "ICOHP_eV": -9.07, "ICOBI": 0.75}}], "lowest_and_highest_added_atom_over_the_starting_top_Å": [-0.8, 0.81], "mean_distance_to_the_nearest_like_added_atom_Å": {"F": 3.79, "H": 3.59}, "the_surface's_atoms": [{"atoms": "6 O, bonded to 1 H of the added atoms", "rise_Å": 0.92, "Bader_charge_e": [-1.27, -1.23], "change_of_Löwdin_charge_e": 0.09, "back_bonds_an_atom": {"before": 2.0, "kept": 0.5, "broken": 1.5, "new": {"Zr": 0.5}}, "kept_back_bonds": {"to": "Zr", "length_Å": [2.366, 2.32], "ICOHP_eV": [-2.55, -2.74], "ICOBI": [0.362, 0.329]}}, {"atoms": "9 Zr, bonded to 1 F of the added atoms", "rise_Å": -0.05, "Bader_charge_e": [2.68, 2.7], "change_of_Löwdin_charge_e": 0.01, "back_bonds_an_atom": {"before": 7.0, "kept": 6.0, "broken": 1.0}, "kept_back_bonds": {"to": "O", "length_Å": [2.18, 2.157], "ICOHP_eV": [-3.9, -4.09], "ICOBI": [0.52, 0.532]}}], "broken_back_bonds_in_the_cell": 9}, "levels_eV": {"about": "The edges are the highest filled and lowest empty levels on the mesh, from the vacuum over the top face. The whole slab's are often states of its untreated back, so the upper half's take only levels with a third or more of their weight above about the starting slab's middle, and can jump by 1 eV or more as a level crosses that share. They are a thin slab's, which may be surface states, and aren't the bulk's ionisation energy or electron affinity.", "edges": {"r²SCAN+rVV10": {"before": {"whole_slab": [-6.5, -2.13], "upper_half": [-6.5, -2.13]}, "after": {"whole_slab": [-6.67, -2.28], "upper_half": [-6.84, -2.28]}}, "HSE06": {"before": {"whole_slab": [-7.2, -1.72], "upper_half": [-7.2, -1.72]}, "after": {"whole_slab": [-7.41, -1.92], "upper_half": [-7.41, -1.92]}}}, "rise_of_the_vacuum_level_over_the_held_atoms'_potential": {"r²SCAN+rVV10": 0.14, "RPBE": 0.15, "rev-vdW-DF2": 0.11, "HSE06": 0.19}}, "other_structures": {"others_that_r²SCAN+rVV10_relaxed_to_within_0.01_to_0.2_eV_a_cell": 1, "some_with_other_sites_or_bonds (which needn't be the next lowest)": [{"r²SCAN+rVV10_energy_above_this_one_eV_a_cell": 0.17, "added_atoms": "6 F bonded to 1 Zr; 6 H bonded to 1 O. Broken bonds of the surface's own: 6. New ones: 3."}]}, "structure": {"about": "Relaxed in r²SCAN+rVV10, in Cartesian Å, and without its 78 deepest atoms.", "cell": [[11.97, 0.0, 0.0], [-4.981, 11.115, 0.0], [0.0, 0.0, 30.0]], "added": ["H 9.97 4.40 13.24", "H 4.32 8.11 13.23", "H 3.65 0.70 13.23", "H 6.84 10.61 12.71", "H 0.52 6.90 12.71", "H 6.17 3.20 12.71", "F 2.07 6.38 12.32", "F -3.59 10.09 12.32", "F 7.72 2.68 12.32", "F 1.10 9.98 11.63", "F 6.75 6.27 11.63", "F 0.43 2.57 11.63"], "others": ["O 4.45 7.20 12.94", "O -1.20 10.90 12.94", "O 10.11 3.49 12.94", "H -2.11 10.52 12.88", "H 3.54 6.81 12.88", "H 9.19 3.11 12.88", "H 10.97 0.79 12.83", "H 5.32 4.49 12.83", "H -0.33 8.20 12.83", "O 5.92 10.95 12.69", "O -0.40 7.24 12.69", "O 5.25 3.54 12.69", "O 3.95 9.17 11.11", "O 3.28 1.76 11.11", "O -2.37 5.46 11.11", "O 9.73 1.65 10.91", "O -1.57 9.06 10.91", "O 4.08 5.36 10.91", "Zr 5.05 7.33 10.70", "Zr -1.27 3.62 10.70", "Zr -0.60 11.03 10.70", "O 6.43 8.90 10.70", "O 5.76 1.49 10.70", "O 0.11 5.19 10.70", "Zr 5.21 10.75 10.47", "Zr 4.54 3.34 10.47", "Zr -1.11 7.05 10.47", "Zr -3.60 9.48 10.30", "Zr 2.05 5.78 10.30", "Zr 7.70 2.07 10.30", "O 0.23 0.20 10.16", "O 0.89 7.61 10.16", "O 6.54 3.91 10.16", "Zr 2.19 9.18 9.99", "Zr 7.84 5.48 9.99", "Zr 1.52 1.77 9.99", "O -3.20 7.48 9.70", "O 8.10 0.07 9.70", "O 2.45 3.78 9.70", "O 3.32 7.36 9.46", "O -2.33 11.06 9.46", "O 8.97 3.65 9.46", "O 6.13 6.55 9.15", "O 0.48 10.26 9.15", "O -0.19 2.85 9.15", "O 5.20 10.31 8.46", "O -1.12 6.61 8.46", "O 4.53 2.90 8.46"]}, "run_times": ["r²SCAN+rVV10 relaxation of the starting surface in our DFT code, with other functionals' single points (126 atoms): 609 s on 16 vCPUs (AMD EPYC).", "r²SCAN+rVV10 relaxations of a gas in our DFT code, with other functionals' single points, 3 runs (2 to 5 atoms): 324 to 1,851 s each on 8 vCPUs (AMD EPYC, Intel Xeon).", "relaxations with the treatment undone, on the learned potential PET-MAD-S (1.6): 86 s on 16 vCPUs (Intel Xeon 6975P-C).", "HSE06 single points in our DFT code, from r²SCAN+rVV10's states (126 atoms): 54 s on one H200.", "basin hopping on the learned potentials PET-MAD-XS and PET-MAD-S (1.6), 4 runs (138 atoms): 2,518 to 3,840 s each on 16 vCPUs (AMD EPYC).", "random changes to structures, with no calculation: 8 s on 4 vCPUs (Intel Xeon).", "relaxations with a learned potential, and not DFT, 5 runs (138 atoms): 1 to 31 s each on one shared H100.", "r²SCAN+rVV10 relaxations of a coverage's candidates in our DFT code, with other functionals' single points, 2 runs (138 atoms): 1,366 to 1,564 s each on 16 vCPUs (AMD EPYC, AMD EPYC 9755).", "r²SCAN+rVV10 relaxations of the surfaces that products leave behind, in our DFT code, with other functionals' single points (133 atoms): 4,403 s on 16 vCPUs (AMD EPYC 9755).", "HSE06 single points in our DFT code, from r²SCAN+rVV10's states (138 atoms): 129 s on one H100."]}